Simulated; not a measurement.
{"formula": "Cu2Ga2SeS3", "space_group": "C2", "property": "core-level shift in X-ray photoemission", "of": {"line": "Ga 2p", "reference": "gallium, in space group 64"}, "method": {"name": "r²SCAN without spin–orbit coupling, with a core electron taken out of one atom in a supercell of 48 atoms, and the valence electrons relaxed (ΔSCF). Our own script subtracts the reference crystal's result", "program": "VASP 6.6.1, with our DFT code and pydefect 0.10.1 for a charged supercell's images", "known_error": "In our tests on 31 lines of mostly covalent crystals with a gap and no oxygen or halogen, it missed the measured shifts by 0.3 eV on average, usually too high, and by about 0.9 in diamond, AlN and ZnS, while in ionic oxides most shifts were about 1 eV too high."}, "notes": ["The hole leaves the supercell charged. The screening part includes a correction of +0.27 eV for its periodic images, with the electrons' permittivity of 7.8 to 7.9 that our DFT code gives in r²SCAN.", "Counted from the valence band's top, as the known error's measurements of such crystals are too, a shift tells as much of that top as of the atom's charge. Counted from the Fermi level, as most spectra are, the line would lie higher by up to that top's real distance from the conduction band. The top is r²SCAN's, whose error differs between kinds of state, so a small shift between two crystals with unlike tops may be the functional's.", "A positive shift is a higher binding energy than the reference's. The initial-state part is from the level's depth in the ground state, and the screening part is positive where the hole is screened less well than in the reference. Satellites, vibrations and surfaces are left out.", "The level's depth is from the crystal's own cell, and the screening part from two runs of the supercell with the same settings, with the hole and without. There the hole's atom is a species of its own, and the others may have softer PAW files.", "The reference was calculated at its measured structure.", "The remaining notes are on the crystal's structure and ground state.", "r²SCAN puts Cu's and Ag's filled d levels too high, so such a compound's gap is typically 0.6 to 1.1 eV too narrow, and can close."], "structure": {"cell": {"a": 11.926, "b": 5.38, "c": 5.397, "beta": 116.67}, "sites": [["Cu", "4c", 0.1324, 0, 0.8679], ["Ga", "4c", 0.1267, 0.4804, 0.3825], ["Se", "2a", 0, 0.7444, 0], ["S", "2b", 0, 0.2353, 0.5], ["S", "4c", 0.2498, 0.2355, 0.2522]], "relaxed_in": "r²SCAN", "starting_structure": "a calculated one from the Open Quantum Materials Database"}, "values": {"binding_energy_from_the_valence_band_top_eV": 1117.56, "binding_energy_shift_eV": 1.16, "initial_state_part_eV": 0.32, "screening_part_eV": 0.84, "counted_from": "the valence band's top", "reference_counted_from": "the Fermi level"}, "ground_state": {"method": "r²SCAN", "program": "our DFT code", "energy_above_hull_meV_per_atom": 5, "magnetic_order": "none"}, "run_times": {"this_property": ["Our DFT code, r²SCAN DFPT permittivity and Born charges with their ground state (8 atoms, 200 k-points, 8×8×8 k-mesh for the density and further k-points of its own for the field's response): 62 s on 16 vCPUs (AMD EPYC).", "pydefect, image-charge correction: 1 s on 4 vCPUs (AMD EPYC).", "Its runs, timed or not, include those on its reference."]}}